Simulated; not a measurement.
{"material": "amorphous Ga₀.₇Ba₀.₃O₁.₃₅ on GaN", "family": "amorphous insulators on GaN and silicon carbide", "design": {"channel": "GaN", "host": "Ga", "guest": "Ba", "share": 0.3, "nitrogen": 0}, "what": "one periodic stack of amorphous Ga₀.₇Ba₀.₃O₁.₃₅ and GaN(0001), with two interfaces", "formula": "Ba15Ga156H18N120O78", "method": "Quenched from the melt with the learned potential PET-MAD, and partly relaxed in r²SCAN with the channel's inner planes held. The barriers use this stack's line-up, HSE06 edges for the channel, and dielectric-dependent PBE0 edges for the vibrating glass. The channel is two mirrored halves, whose backs are capped with hydrogen and face each other across a gap.", "check_against_measurements": {"summary": "Barriers for holes were compared with 18 photoemission values from three groups, mostly of simple oxides on GaN. A change of insulator within one group's values was 0.63 eV off, against 1.03 eV for predicting no change, but among the metal oxides alone it was hardly better than predicting no change. Barriers for electrons failed the same check (1.6 eV off, no better than no change), and oxynitrides, the interface's own dipole and the other properties are unchecked.", "properties": {"barrier for holes": {"bar": "missed, with an error in a change of 0.63 eV, where 0.5 was allowed and predicting no change gives 1.03", "least_change_taken_as_resolved": "0.65 eV"}}, "failed": {"barrier for electrons": "an error in a change of 1.63 eV, against a bar of 0.50 and 1.60 for predicting no change"}}, "known_limit": "Against 12 measured cases on GaN and SiC, ten of this method's conduction edges were within about 0.8 eV, as often high as low. MgO's was about 3 eV too low, and that of an oxide of Al and Ti 1.5 eV too high. So a change in the barrier for electrons between insulators was no better than predicting none.", "caveats": ["By our own rule, a cell is partly crystallised if its cations' strongest Bragg peak is over half a perfect crystal's. Glassy ones have 0.15 to 0.4 of it, and some lie between.", "The hybrid's gaps of these glasses can miss those of real films by about 2 eV either way. Silica's is 9.9 eV against a measured 8.9 (Afanas'ev and Stesmans, 2000), and MgO's barriers on GaN are 2.3 eV for holes and 0.1 for electrons, against a measured 1.2 and 2.8 (Supardan and colleagues, 2019)."], "against_photoemission": "This very pair wasn't compared. In the check's Ga₂O₃ on GaN, the insulator's conduction edge over the channel's valence edge is 0.38 eV below one group's measured value, and the barrier for holes is within 0.1 eV of one group's measured value. This design may miss by another amount.", "quench_ps": 13.8, "partly_crystallised": false, "strongest_bragg_peak_of_the_cations": 0.157, "barriers_ev": {"electrons": 1.591, "holes": 0.319}, "r2scan_gap_at_one_k_point_ev": 1.215, "largest_force_left_ev_angstrom": 0.32, "structure_from_learned_potential": {"lattice_angstrom": [[9.567, 5.524, 0.0], [-9.567, 5.524, 0.0], [0.0, 0.0, 49.607]], "sites_fractional": [["Ga", 0.0051, 0.503, 0.5668], ["Ga", 0.1747, 0.8415, 0.5678], ["Ga", 0.0048, 0.0052, 0.5649], ["Ga", 0.1705, 0.3379, 0.5644], ["Ga", 0.3417, 0.6698, 0.5684], ["Ga", 0.3339, 0.1707, 0.5631], ["Ga", 0.5053, 0.5048, 0.5671], ["Ga", 0.6724, 0.8378, 0.5645], ["Ga", 0.5032, 0.0005, 0.5629], ["Ga", 0.6718, 0.3365, 0.5576], ["Ga", 0.8321, 0.6643, 0.5676], ["Ga", 0.8406, 0.1712, 0.5638], ["N", 0.1738, 0.6725, 0.555], ["N", 0.3377, 0.0045, 0.5521], ["N", 0.1696, 0.1717, 0.5511], ["N", 0.3382, 0.5035, 0.5532], ["N", 0.5035, 0.8343, 0.5522], ["N", 0.5044, 0.3383, 0.5526], ["N", 0.67, 0.6701, 0.5527], ["N", 0.8369, 0.0033, 0.552], ["N", 0.6715, 0.1687, 0.5515], ["N", 0.8399, 0.5028, 0.5521], ["N", 0.0035, 0.8339, 0.5542], ["N", 0.0041, 0.3377, 0.552], ["Ga", 0.1686, 0.668, 0.5146], ["Ga", 0.3327, 0.9995, 0.5129], ["Ga", 0.1661, 0.1672, 0.5125], ["Ga", 0.3342, 0.5012, 0.5138], ["Ga", 0.4998, 0.8318, 0.5131], ["Ga", 0.4988, 0.3346, 0.5123], ["Ga", 0.6673, 0.6669, 0.5136], ["Ga", 0.8337, 0.9997, 0.5128], ["Ga", 0.6673, 0.1653, 0.5118], ["Ga", 0.837, 0.5032, 0.5125], ["Ga", 0.0007, 0.8331, 0.5143], ["Ga", 0.0009, 0.3345, 0.513], ["N", 0.0, 0.5, 0.5003], ["N", 0.1667, 0.8333, 0.5003], ["N", 0.0, 0.0, 0.5003], ["N", 0.1667, 0.3333, 0.5003], ["N", 0.3333, 0.6667, 0.5003], ["N", 0.3333, 0.1667, 0.5003], ["N", 0.5, 0.5, 0.5003], ["N", 0.6667, 0.8333, 0.5003], ["N", 0.5, 0.0, 0.5003], ["N", 0.6667, 0.3333, 0.5003], ["N", 0.8333, 0.6667, 0.5003], ["N", 0.8333, 0.1667, 0.5003], ["Ga", 0.0, 0.5, 0.4609], ["Ga", 0.1667, 0.8333, 0.4609], ["Ga", 0.0, 0.0, 0.4609], ["Ga", 0.1667, 0.3333, 0.4609], ["Ga", 0.3333, 0.6667, 0.4609], ["Ga", 0.3333, 0.1667, 0.4609], ["Ga", 0.5, 0.5, 0.4609], ["Ga", 0.6667, 0.8333, 0.4609], ["Ga", 0.5, 0.0, 0.4609], ["Ga", 0.6667, 0.3333, 0.4609], ["Ga", 0.8333, 0.6667, 0.4609], ["Ga", 0.8333, 0.1667, 0.4609], ["N", 0.1667, 0.6667, 0.448], ["N", 0.3333, 1.0, 0.448], ["N", 0.1667, 0.1667, 0.448], ["N", 0.3333, 0.5, 0.448], ["N", 0.5, 0.8333, 0.448], ["N", 0.5, 0.3333, 0.448], ["N", 0.6667, 0.6667, 0.448], ["N", 0.8333, 1.0, 0.448], ["N", 0.6667, 0.1667, 0.448], ["N", 0.8333, 0.5, 0.448], ["N", 0.0, 0.8333, 0.448], ["N", 1.0, 0.3333, 0.448], ["Ga", 0.1667, 0.6667, 0.4085], ["Ga", 0.3333, 1.0, 0.4085], ["Ga", 0.1667, 0.1667, 0.4085], ["Ga", 0.3333, 0.5, 0.4085], ["Ga", 0.5, 0.8333, 0.4085], ["Ga", 0.5, 0.3333, 0.4085], ["Ga", 0.6667, 0.6667, 0.4085], ["Ga", 0.8333, 1.0, 0.4085], ["Ga", 0.6667, 0.1667, 0.4085], ["Ga", 0.8333, 0.5, 0.4085], ["Ga", 0.0, 0.8333, 0.4085], ["Ga", 1.0, 0.3333, 0.4085], ["N", 0.0, 0.5, 0.3956], ["N", 0.1667, 0.8333, 0.3956], ["N", 0.0, 0.0, 0.3956], ["N", 0.1667, 0.3333, 0.3956], ["N", 0.3333, 0.6667, 0.3956], ["N", 0.3333, 0.1667, 0.3956], ["N", 0.5, 0.5, 0.3956], ["N", 0.6667, 0.8333, 0.3956], ["N", 0.5, 0.0, 0.3956], ["N", 0.6667, 0.3333, 0.3956], ["N", 0.8333, 0.6667, 0.3956], ["N", 0.8333, 0.1667, 0.3956], ["Ga", 0.0, 0.5, 0.3562], ["Ga", 0.1667, 0.8333, 0.3562], ["Ga", 0.0, 0.0, 0.3562], ["Ga", 0.1667, 0.3333, 0.3562], ["Ga", 0.3333, 0.6667, 0.3562], ["Ga", 0.3333, 0.1667, 0.3562], ["Ga", 0.5, 0.5, 0.3562], ["Ga", 0.6667, 0.8333, 0.3562], ["Ga", 0.5, 0.0, 0.3562], ["Ga", 0.6667, 0.3333, 0.3562], ["Ga", 0.8333, 0.6667, 0.3562], ["Ga", 0.8333, 0.1667, 0.3562], ["N", 0.1667, 0.6667, 0.3433], ["N", 0.3333, 1.0, 0.3433], ["N", 0.1667, 0.1667, 0.3433], ["N", 0.3333, 0.5, 0.3433], ["N", 0.5, 0.8333, 0.3433], ["N", 0.5, 0.3333, 0.3433], ["N", 0.6667, 0.6667, 0.3433], ["N", 0.8333, 1.0, 0.3433], ["N", 0.6667, 0.1667, 0.3433], ["N", 0.8333, 0.5, 0.3433], ["N", 0.0, 0.8333, 0.3433], ["N", 1.0, 0.3333, 0.3433], ["H", 0.3333, 1.0, 0.3227], ["H", 0.1667, 0.1667, 0.3227], ["H", 0.3333, 0.5, 0.3227], ["H", 0.5, 0.8333, 0.3227], ["H", 0.6667, 0.6667, 0.3227], ["H", 0.6667, 0.1667, 0.3227], ["H", 0.8333, 0.5, 0.3227], ["H", 0.0, 0.8333, 0.3227], ["H", 1.0, 0.3333, 0.3227], ["Ga", 0.999, 0.491, 0.0013], ["Ga", 0.1642, 0.828, 0.0002], ["Ga", 0.9973, 0.998, 0.0074], ["Ga", 0.1638, 0.3271, 0.9997], ["Ga", 0.3313, 0.6655, 0.0001], ["Ga", 0.3298, 0.1622, 0.0005], ["Ga", 0.5018, 0.5038, 0.9997], ["Ga", 0.6687, 0.8322, 0.0003], ["Ga", 0.4976, 0.9968, 0.0007], ["Ga", 0.6601, 0.3318, 0.998], ["Ga", 0.8335, 0.6602, 0.9988], ["Ga", 0.8293, 0.166, 0.9994], ["N", 0.1646, 0.6623, 0.0135], ["N", 0.3293, 0.9955, 0.0133], ["N", 0.1659, 0.1636, 0.0138], ["N", 0.3305, 0.4972, 0.0118], ["N", 0.4998, 0.8316, 0.0131], ["N", 0.4948, 0.3331, 0.0126], ["N", 0.6708, 0.6655, 0.0132], ["N", 0.8318, 0.0006, 0.0135], ["N", 0.6612, 0.1661, 0.0123], ["N", 0.83, 0.4921, 0.0124], ["N", 0.9986, 0.8304, 0.0128], ["N", 0.0, 0.327, 0.0138], ["Ga", 0.1668, 0.6659, 0.0526], ["Ga", 0.333, 0.9994, 0.0524], ["Ga", 0.1685, 0.1683, 0.0534], ["Ga", 0.3332, 0.4999, 0.0519], ["Ga", 0.4999, 0.8332, 0.0524], ["Ga", 0.5002, 0.3339, 0.052], ["Ga", 0.6675, 0.6664, 0.0522], ["Ga", 0.8312, 0.0004, 0.0532], ["Ga", 0.666, 0.1674, 0.0519], ["Ga", 0.8323, 0.4982, 0.0519], ["Ga", 0.9998, 0.8308, 0.053], ["Ga", 0.0001, 0.3325, 0.0526], ["N", 0.0, 0.5, 0.0653], ["N", 0.1667, 0.8333, 0.0653], ["N", 0.0, 0.0, 0.0653], ["N", 0.1667, 0.3333, 0.0653], ["N", 0.3333, 0.6667, 0.0653], ["N", 0.3333, 0.1667, 0.0653], ["N", 0.5, 0.5, 0.0653], ["N", 0.6667, 0.8333, 0.0653], ["N", 0.5, 0.0, 0.0653], ["N", 0.6667, 0.3333, 0.0653], ["N", 0.8333, 0.6667, 0.0653], ["N", 0.8333, 0.1667, 0.0653], ["Ga", 0.0, 0.5, 0.1047], ["Ga", 0.1667, 0.8333, 0.1047], ["Ga", 0.0, 0.0, 0.1047], ["Ga", 0.1667, 0.3333, 0.1047], ["Ga", 0.3333, 0.6667, 0.1047], ["Ga", 0.3333, 0.1667, 0.1047], ["Ga", 0.5, 0.5, 0.1047], ["Ga", 0.6667, 0.8333, 0.1047], ["Ga", 0.5, 0.0, 0.1047], ["Ga", 0.6667, 0.3333, 0.1047], ["Ga", 0.8333, 0.6667, 0.1047], ["Ga", 0.8333, 0.1667, 0.1047], ["N", 0.1667, 0.6667, 0.1176], ["N", 0.3333, 1.0, 0.1176], ["N", 0.1667, 0.1667, 0.1176], ["N", 0.3333, 0.5, 0.1176], ["N", 0.5, 0.8333, 0.1176], ["N", 0.5, 0.3333, 0.1176], ["N", 0.6667, 0.6667, 0.1176], ["N", 0.8333, 1.0, 0.1176], ["N", 0.6667, 0.1667, 0.1176], ["N", 0.8333, 0.5, 0.1176], ["N", 0.0, 0.8333, 0.1176], ["N", 1.0, 0.3333, 0.1176], ["Ga", 0.1667, 0.6667, 0.1571], ["Ga", 0.3333, 1.0, 0.1571], ["Ga", 0.1667, 0.1667, 0.1571], ["Ga", 0.3333, 0.5, 0.1571], ["Ga", 0.5, 0.8333, 0.1571], ["Ga", 0.5, 0.3333, 0.1571], ["Ga", 0.6667, 0.6667, 0.1571], ["Ga", 0.8333, 1.0, 0.1571], ["Ga", 0.6667, 0.1667, 0.1571], ["Ga", 0.8333, 0.5, 0.1571], ["Ga", 0.0, 0.8333, 0.1571], ["Ga", 1.0, 0.3333, 0.1571], ["N", 0.0, 0.5, 0.17], ["N", 0.1667, 0.8333, 0.17], ["N", 0.0, 0.0, 0.17], ["N", 0.1667, 0.3333, 0.17], ["N", 0.3333, 0.6667, 0.17], ["N", 0.3333, 0.1667, 0.17], ["N", 0.5, 0.5, 0.17], ["N", 0.6667, 0.8333, 0.17], ["N", 0.5, 0.0, 0.17], ["N", 0.6667, 0.3333, 0.17], ["N", 0.8333, 0.6667, 0.17], ["N", 0.8333, 0.1667, 0.17], ["Ga", 0.0, 0.5, 0.2094], ["Ga", 0.1667, 0.8333, 0.2094], ["Ga", 0.0, 0.0, 0.2094], ["Ga", 0.1667, 0.3333, 0.2094], ["Ga", 0.3333, 0.6667, 0.2094], ["Ga", 0.3333, 0.1667, 0.2094], ["Ga", 0.5, 0.5, 0.2094], ["Ga", 0.6667, 0.8333, 0.2094], ["Ga", 0.5, 0.0, 0.2094], ["Ga", 0.6667, 0.3333, 0.2094], ["Ga", 0.8333, 0.6667, 0.2094], ["Ga", 0.8333, 0.1667, 0.2094], ["N", 0.1667, 0.6667, 0.2223], ["N", 0.3333, 1.0, 0.2223], ["N", 0.1667, 0.1667, 0.2223], ["N", 0.3333, 0.5, 0.2223], ["N", 0.5, 0.8333, 0.2223], ["N", 0.5, 0.3333, 0.2223], ["N", 0.6667, 0.6667, 0.2223], ["N", 0.8333, 1.0, 0.2223], ["N", 0.6667, 0.1667, 0.2223], ["N", 0.8333, 0.5, 0.2223], ["N", 0.0, 0.8333, 0.2223], ["N", 1.0, 0.3333, 0.2223], ["H", 0.3333, 1.0, 0.2429], ["H", 0.1667, 0.1667, 0.2429], ["H", 0.3333, 0.5, 0.2429], ["H", 0.5, 0.8333, 0.2429], ["H", 0.6667, 0.6667, 0.2429], ["H", 0.6667, 0.1667, 0.2429], ["H", 0.8333, 0.5, 0.2429], ["H", 0.0, 0.8333, 0.2429], ["H", 1.0, 0.3333, 0.2429], ["O", 0.5309, 0.1598, 0.7894], ["O", 0.6212, 0.2632, 0.8461], ["Ga", 0.9268, 0.1511, 0.8924], ["O", 0.3829, 0.2732, 0.7432], ["Ga", 0.6743, 0.0165, 0.6159], ["Ba", 0.8886, 0.5237, 0.871], ["Ga", 0.9121, 0.1111, 0.8343], ["Ga", 0.1727, 0.1777, 0.6164], ["O", 0.7375, 0.3528, 0.737], ["Ba", 0.9988, 0.4451, 0.7039], ["O", 0.367, 0.9166, 0.6673], ["O", 0.8254, 0.1835, 0.9638], ["O", 0.0274, 0.3352, 0.6532], ["Ga", 0.8275, 0.3457, 0.7676], ["O", 0.6579, 0.8943, 0.7711], ["O", 0.115, 0.284, 0.7038], ["Ba", 0.2356, 0.5617, 0.8983], ["O", 0.8631, 0.6505, 0.9631], ["O", 0.7361, 0.578, 0.6984], ["O", 0.813, 0.6325, 0.6029], ["O", 0.4459, 0.0593, 0.7351], ["O", 0.4985, 0.3917, 0.8025], ["Ga", 0.4047, 0.7106, 0.7892], ["Ba", 0.833, 0.7985, 0.9242], ["Ga", 0.6047, 0.0304, 0.7918], ["Ga", 0.1729, 0.4325, 0.8325], ["O", 0.0287, 0.1127, 0.8661], ["Ba", 0.4686, 0.346, 0.8764], ["O", 0.136, 0.2827, 0.9631], ["O", 0.3769, 0.6793, 0.6051], ["O", 0.8667, 0.9259, 0.8198], ["O", 0.6074, 0.3259, 0.9612], ["O", 0.3482, 0.462, 0.8452], ["Ga", 0.6054, 0.3167, 0.8117], ["O", 0.0697, 0.7134, 0.7119], ["O", 0.2113, 0.878, 0.6052], ["O", 0.2192, 0.0341, 0.7779], ["O", 0.604, 0.2187, 0.6876], ["O", 0.5206, 0.5454, 0.9629], ["Ga", 0.539, 0.0722, 0.6635], ["O", 0.307, 0.6652, 0.7562], ["O", 0.6776, 0.5828, 0.8417], ["O", 0.5922, 0.6786, 0.6533], ["O", 0.3875, 0.3999, 0.6714], ["O", 0.2668, 0.0217, 0.8703], ["Ga", 0.6667, 0.126, 0.8526], ["O", 0.008, 0.4839, 0.6032], ["Ba", 0.1478, 0.2539, 0.7651], ["Ba", 0.3894, 0.8172, 0.7148], ["Ba", 0.334, 0.1655, 0.6926], ["O", 0.6802, 0.8383, 0.9642], ["O", 0.4687, 0.9956, 0.9632], ["Ba", 0.2177, 0.8965, 0.8206], ["O", 0.9396, 0.6072, 0.6581], ["O", 0.7863, 0.4335, 0.7955], ["Ga", 0.6274, 0.8795, 0.889], ["O", 0.3752, 0.3524, 0.9236], ["Ga", 0.7787, 0.0322, 0.7476], ["O", 0.5362, 0.9809, 0.8742], ["Ga", 0.2208, 0.2086, 0.9389], ["Ga", 0.4379, 0.5798, 0.6786], ["Ga", 0.8837, 0.6309, 0.8002], ["Ba", 0.6555, 0.4438, 0.6423], ["Ga", 0.999, 0.6235, 0.9473], ["O", 0.833, 0.1738, 0.6016], ["O", 0.3553, 0.6923, 0.9621], ["Ba", 0.0273, 0.8606, 0.7484], ["O", 0.1006, 0.0609, 0.9183], ["Ga", 0.5598, 0.4424, 0.9378], ["O", 0.8492, 0.1971, 0.8633], ["Ba", 0.8969, 0.0796, 0.6839], ["Ga", 0.3923, 0.1371, 0.7634], ["Ga", 0.3229, 0.8319, 0.9474], ["Ga", 0.0976, 0.0052, 0.8825], ["Ga", 0.818, 0.7776, 0.8494], ["O", 0.0198, 0.4811, 0.9643], ["O", 0.1565, 0.7938, 0.9633], ["O", 0.4767, 0.1551, 0.9118], ["O", 0.0277, 0.3067, 0.9134], ["Ga", 0.9289, 0.6825, 0.6896], ["O", 0.0544, 0.2599, 0.8157], ["O", 0.9389, 0.0369, 0.7407], ["O", 0.6774, 0.0369, 0.6516], ["O", 0.0264, 0.6073, 0.9132], ["Ga", 0.7053, 0.7186, 0.6871], ["O", 0.4304, 0.8794, 0.7994], ["Ba", 0.1928, 0.675, 0.6399], ["O", 0.9469, 0.8277, 0.8782], ["O", 0.5215, 0.7266, 0.9121], ["Ga", 0.3726, 0.0414, 0.6158], ["O", 0.5416, 0.6717, 0.8], ["O", 0.7838, 0.9998, 0.9085], ["O", 0.323, 0.1701, 0.6003], ["O", 0.5533, 0.6921, 0.7063], ["O", 0.8927, 0.8399, 0.6827], ["O", 0.3211, 0.8361, 0.9118], ["O", 0.5147, 0.5139, 0.6038], ["O", 0.2348, 0.5575, 0.8026], ["Ga", 0.5215, 0.7069, 0.948], ["Ga", 0.6263, 0.1771, 0.7224], ["Ga", 0.9967, 0.3269, 0.6173], ["O", 0.1537, 0.1654, 0.6527], ["Ga", 0.3906, 0.9945, 0.8918], ["O", 0.0521, 0.6834, 0.7818], ["O", 0.6723, 0.5175, 0.9098], ["O", 0.0162, 0.0307, 0.6011], ["O", 0.9476, 0.7202, 0.8316], ["O", 0.761, 0.1583, 0.7701], ["Ga", 0.7305, 0.8168, 0.7949], ["Ba", 0.9629, 0.8283, 0.6306], ["Ba", 0.599, 0.5045, 0.7476], ["O", 0.673, 0.8542, 0.6029], ["Ga", 0.534, 0.6759, 0.6171], ["O", 0.8, 0.7096, 0.7788], ["O", 0.2668, 0.5612, 0.6769], ["O", 0.7158, 0.0694, 0.8218], ["O", 0.0113, 0.4173, 0.7578], ["O", 0.1535, 0.3237, 0.602], ["Ga", 0.9864, 0.307, 0.9484], ["O", 0.3124, 0.1433, 0.9633], ["O", 0.6811, 0.8185, 0.8606], ["Ga", 0.1358, 0.5809, 0.7742], ["O", 0.5175, 0.0153, 0.6001], ["Ga", 0.5097, 0.5328, 0.825], ["Ga", 0.4759, 0.1524, 0.9476], ["Ga", 0.1898, 0.3435, 0.6702], ["O", 0.4841, 0.1695, 0.6401], ["O", 0.1061, 0.5094, 0.8559], ["O", 0.6961, 0.0553, 0.717]]}, "structure_after_r2scan": {"lattice_angstrom": [[9.567, 5.524, 0.0], [-9.567, 5.524, 0.0], [0.0, 0.0, 49.607]], "sites_fractional": [["Ga", 0.0015, 0.4999, 0.5665], ["Ga", 0.1715, 0.839, 0.5678], ["Ga", 0.0012, 0.0014, 0.5646], ["Ga", 0.1682, 0.3349, 0.5646], ["Ga", 0.3383, 0.6671, 0.5678], ["Ga", 0.332, 0.1662, 0.5648], ["Ga", 0.5034, 0.5031, 0.5668], ["Ga", 0.6696, 0.835, 0.565], ["Ga", 0.4987, 0.9959, 0.5634], ["Ga", 0.669, 0.3341, 0.5592], ["Ga", 0.8324, 0.6657, 0.5678], ["Ga", 0.836, 0.167, 0.5642], ["N", 0.1703, 0.6691, 0.5546], ["N", 0.3357, 0.0025, 0.552], ["N", 0.1689, 0.1692, 0.5516], ["N", 0.3355, 0.5004, 0.553], ["N", 0.5014, 0.8312, 0.5519], ["N", 0.5012, 0.3346, 0.5531], ["N", 0.6688, 0.6686, 0.5526], ["N", 0.8336, 0.0006, 0.5519], ["N", 0.6677, 0.166, 0.552], ["N", 0.8362, 0.5008, 0.5524], ["N", 0.0021, 0.8327, 0.5535], ["N", 0.0008, 0.3337, 0.5521], ["Ga", 0.1681, 0.6678, 0.5146], ["Ga", 0.3325, 0.9996, 0.5131], ["Ga", 0.1665, 0.1671, 0.5129], ["Ga", 0.3337, 0.5007, 0.5138], ["Ga", 0.4998, 0.8317, 0.5132], ["Ga", 0.4983, 0.3339, 0.5129], ["Ga", 0.6673, 0.6671, 0.5137], ["Ga", 0.8332, 0.9994, 0.513], ["Ga", 0.6669, 0.1653, 0.5123], ["Ga", 0.8359, 0.5026, 0.5129], ["Ga", 0.0005, 0.8328, 0.5142], ["Ga", 0.0005, 0.3338, 0.5131], ["N", 0.0, 0.5, 0.5003], ["N", 0.1667, 0.8333, 0.5003], ["N", 0.0, 0.0, 0.5003], ["N", 0.1667, 0.3333, 0.5003], ["N", 0.3333, 0.6667, 0.5003], ["N", 0.3333, 0.1667, 0.5003], ["N", 0.5, 0.5, 0.5003], ["N", 0.6667, 0.8333, 0.5003], ["N", 0.5, 0.0, 0.5003], ["N", 0.6667, 0.3333, 0.5003], ["N", 0.8333, 0.6667, 0.5003], ["N", 0.8333, 0.1667, 0.5003], ["Ga", 0.0, 0.5, 0.4609], ["Ga", 0.1667, 0.8333, 0.4609], ["Ga", 0.0, 0.0, 0.4609], ["Ga", 0.1667, 0.3333, 0.4609], ["Ga", 0.3333, 0.6667, 0.4609], ["Ga", 0.3333, 0.1667, 0.4609], ["Ga", 0.5, 0.5, 0.4609], ["Ga", 0.6667, 0.8333, 0.4609], ["Ga", 0.5, 0.0, 0.4609], ["Ga", 0.6667, 0.3333, 0.4609], ["Ga", 0.8333, 0.6667, 0.4609], ["Ga", 0.8333, 0.1667, 0.4609], ["N", 0.1667, 0.6667, 0.448], ["N", 0.3333, 1.0, 0.448], ["N", 0.1667, 0.1667, 0.448], ["N", 0.3333, 0.5, 0.448], ["N", 0.5, 0.8333, 0.448], ["N", 0.5, 0.3333, 0.448], ["N", 0.6667, 0.6667, 0.448], ["N", 0.8333, 1.0, 0.448], ["N", 0.6667, 0.1667, 0.448], ["N", 0.8333, 0.5, 0.448], ["N", 0.0, 0.8333, 0.448], ["N", 1.0, 0.3333, 0.448], ["Ga", 0.1667, 0.6667, 0.4085], ["Ga", 0.3333, 1.0, 0.4085], ["Ga", 0.1667, 0.1667, 0.4085], ["Ga", 0.3333, 0.5, 0.4085], ["Ga", 0.5, 0.8333, 0.4085], ["Ga", 0.5, 0.3333, 0.4085], ["Ga", 0.6667, 0.6667, 0.4085], ["Ga", 0.8333, 1.0, 0.4085], ["Ga", 0.6667, 0.1667, 0.4085], ["Ga", 0.8333, 0.5, 0.4085], ["Ga", 0.0, 0.8333, 0.4085], ["Ga", 1.0, 0.3333, 0.4085], ["N", 0.0, 0.5, 0.3956], ["N", 0.1667, 0.8333, 0.3956], ["N", 0.0, 0.0, 0.3956], ["N", 0.1667, 0.3333, 0.3956], ["N", 0.3333, 0.6667, 0.3956], ["N", 0.3333, 0.1667, 0.3956], ["N", 0.5, 0.5, 0.3956], ["N", 0.6667, 0.8333, 0.3956], ["N", 0.5, 0.0, 0.3956], ["N", 0.6667, 0.3333, 0.3956], ["N", 0.8333, 0.6667, 0.3956], ["N", 0.8333, 0.1667, 0.3956], ["Ga", 0.0, 0.5, 0.3562], ["Ga", 0.1667, 0.8333, 0.3562], ["Ga", 0.0, 0.0, 0.3562], ["Ga", 0.1667, 0.3333, 0.3562], ["Ga", 0.3333, 0.6667, 0.3562], ["Ga", 0.3333, 0.1667, 0.3562], ["Ga", 0.5, 0.5, 0.3562], ["Ga", 0.6667, 0.8333, 0.3562], ["Ga", 0.5, 0.0, 0.3562], ["Ga", 0.6667, 0.3333, 0.3562], ["Ga", 0.8333, 0.6667, 0.3562], ["Ga", 0.8333, 0.1667, 0.3562], ["N", 0.1667, 0.6667, 0.3433], ["N", 0.3333, 1.0, 0.3433], ["N", 0.1667, 0.1667, 0.3433], ["N", 0.3333, 0.5, 0.3433], ["N", 0.5, 0.8333, 0.3433], ["N", 0.5, 0.3333, 0.3433], ["N", 0.6667, 0.6667, 0.3433], ["N", 0.8333, 1.0, 0.3433], ["N", 0.6667, 0.1667, 0.3433], ["N", 0.8333, 0.5, 0.3433], ["N", 0.0, 0.8333, 0.3433], ["N", 1.0, 0.3333, 0.3433], ["H", 0.3333, 1.0, 0.3227], ["H", 0.1667, 0.1667, 0.3227], ["H", 0.3333, 0.5, 0.3227], ["H", 0.5, 0.8333, 0.3227], ["H", 0.6667, 0.6667, 0.3227], ["H", 0.6667, 0.1667, 0.3227], ["H", 0.8333, 0.5, 0.3227], ["H", 0.0, 0.8333, 0.3227], ["H", 1.0, 0.3333, 0.3227], ["Ga", 0.9985, 0.4927, 0.001], ["Ga", 0.1637, 0.8294, 0.0002], ["Ga", 0.9974, 0.9995, 0.0068], ["Ga", 0.163, 0.3284, 0.9996], ["Ga", 0.3301, 0.6665, 0.0001], ["Ga", 0.3293, 0.1633, 0.0004], ["Ga", 0.501, 0.5047, 0.9997], ["Ga", 0.6676, 0.8329, 0.0002], ["Ga", 0.4971, 0.9979, 0.0005], ["Ga", 0.6596, 0.333, 0.9978], ["Ga", 0.8324, 0.6616, 0.9986], ["Ga", 0.8289, 0.1677, 0.9992], ["N", 0.1639, 0.6636, 0.0136], ["N", 0.3289, 0.9967, 0.0133], ["N", 0.1658, 0.1652, 0.0138], ["N", 0.3299, 0.4985, 0.0119], ["N", 0.499, 0.8327, 0.0132], ["N", 0.4947, 0.3343, 0.0126], ["N", 0.6701, 0.6665, 0.0132], ["N", 0.8315, 0.0017, 0.0133], ["N", 0.6607, 0.1672, 0.0123], ["N", 0.8295, 0.4935, 0.0123], ["N", 0.9981, 0.8317, 0.0128], ["N", 0.9996, 0.3287, 0.0138], ["Ga", 0.1666, 0.666, 0.0524], ["Ga", 0.3329, 0.9995, 0.0523], ["Ga", 0.1685, 0.1684, 0.0532], ["Ga", 0.333, 0.5, 0.0517], ["Ga", 0.4997, 0.8335, 0.0522], ["Ga", 0.5001, 0.3341, 0.0518], ["Ga", 0.6674, 0.6665, 0.0521], ["Ga", 0.8312, 0.0005, 0.0529], ["Ga", 0.6657, 0.1675, 0.0517], ["Ga", 0.8321, 0.4983, 0.0517], ["Ga", 0.9996, 0.8311, 0.0528], ["Ga", 0.0001, 0.3328, 0.0524], ["N", 0.0, 0.5, 0.0653], ["N", 0.1667, 0.8333, 0.0653], ["N", 0.0, 0.0, 0.0653], ["N", 0.1667, 0.3333, 0.0653], ["N", 0.3333, 0.6667, 0.0653], ["N", 0.3333, 0.1667, 0.0653], ["N", 0.5, 0.5, 0.0653], ["N", 0.6667, 0.8333, 0.0653], ["N", 0.5, 0.0, 0.0653], ["N", 0.6667, 0.3333, 0.0653], ["N", 0.8333, 0.6667, 0.0653], ["N", 0.8333, 0.1667, 0.0653], ["Ga", 0.0, 0.5, 0.1047], ["Ga", 0.1667, 0.8333, 0.1047], ["Ga", 0.0, 0.0, 0.1047], ["Ga", 0.1667, 0.3333, 0.1047], ["Ga", 0.3333, 0.6667, 0.1047], ["Ga", 0.3333, 0.1667, 0.1047], ["Ga", 0.5, 0.5, 0.1047], ["Ga", 0.6667, 0.8333, 0.1047], ["Ga", 0.5, 0.0, 0.1047], ["Ga", 0.6667, 0.3333, 0.1047], ["Ga", 0.8333, 0.6667, 0.1047], ["Ga", 0.8333, 0.1667, 0.1047], ["N", 0.1667, 0.6667, 0.1176], ["N", 0.3333, 1.0, 0.1176], ["N", 0.1667, 0.1667, 0.1176], ["N", 0.3333, 0.5, 0.1176], ["N", 0.5, 0.8333, 0.1176], ["N", 0.5, 0.3333, 0.1176], ["N", 0.6667, 0.6667, 0.1176], ["N", 0.8333, 1.0, 0.1176], ["N", 0.6667, 0.1667, 0.1176], ["N", 0.8333, 0.5, 0.1176], ["N", 0.0, 0.8333, 0.1176], ["N", 1.0, 0.3333, 0.1176], ["Ga", 0.1667, 0.6667, 0.1571], ["Ga", 0.3333, 1.0, 0.1571], ["Ga", 0.1667, 0.1667, 0.1571], ["Ga", 0.3333, 0.5, 0.1571], ["Ga", 0.5, 0.8333, 0.1571], ["Ga", 0.5, 0.3333, 0.1571], ["Ga", 0.6667, 0.6667, 0.1571], ["Ga", 0.8333, 1.0, 0.1571], ["Ga", 0.6667, 0.1667, 0.1571], ["Ga", 0.8333, 0.5, 0.1571], ["Ga", 0.0, 0.8333, 0.1571], ["Ga", 1.0, 0.3333, 0.1571], ["N", 0.0, 0.5, 0.17], ["N", 0.1667, 0.8333, 0.17], ["N", 0.0, 0.0, 0.17], ["N", 0.1667, 0.3333, 0.17], ["N", 0.3333, 0.6667, 0.17], ["N", 0.3333, 0.1667, 0.17], ["N", 0.5, 0.5, 0.17], ["N", 0.6667, 0.8333, 0.17], ["N", 0.5, 0.0, 0.17], ["N", 0.6667, 0.3333, 0.17], ["N", 0.8333, 0.6667, 0.17], ["N", 0.8333, 0.1667, 0.17], ["Ga", 0.0, 0.5, 0.2094], ["Ga", 0.1667, 0.8333, 0.2094], ["Ga", 0.0, 0.0, 0.2094], ["Ga", 0.1667, 0.3333, 0.2094], ["Ga", 0.3333, 0.6667, 0.2094], ["Ga", 0.3333, 0.1667, 0.2094], ["Ga", 0.5, 0.5, 0.2094], ["Ga", 0.6667, 0.8333, 0.2094], ["Ga", 0.5, 0.0, 0.2094], ["Ga", 0.6667, 0.3333, 0.2094], ["Ga", 0.8333, 0.6667, 0.2094], ["Ga", 0.8333, 0.1667, 0.2094], ["N", 0.1667, 0.6667, 0.2223], ["N", 0.3333, 1.0, 0.2223], ["N", 0.1667, 0.1667, 0.2223], ["N", 0.3333, 0.5, 0.2223], ["N", 0.5, 0.8333, 0.2223], ["N", 0.5, 0.3333, 0.2223], ["N", 0.6667, 0.6667, 0.2223], ["N", 0.8333, 1.0, 0.2223], ["N", 0.6667, 0.1667, 0.2223], ["N", 0.8333, 0.5, 0.2223], ["N", 0.0, 0.8333, 0.2223], ["N", 1.0, 0.3333, 0.2223], ["H", 0.3333, 1.0, 0.2429], ["H", 0.1667, 0.1667, 0.2429], ["H", 0.3333, 0.5, 0.2429], ["H", 0.5, 0.8333, 0.2429], ["H", 0.6667, 0.6667, 0.2429], ["H", 0.6667, 0.1667, 0.2429], ["H", 0.8333, 0.5, 0.2429], ["H", 0.0, 0.8333, 0.2429], ["H", 1.0, 0.3333, 0.2429], ["O", 0.5159, 0.1615, 0.7904], ["O", 0.6124, 0.2692, 0.8464], ["Ga", 0.9168, 0.1545, 0.8929], ["O", 0.3714, 0.2795, 0.7446], ["Ga", 0.6635, 0.008, 0.6165], ["Ba", 0.8758, 0.5245, 0.871], ["Ga", 0.8991, 0.113, 0.8351], ["Ga", 0.1631, 0.1671, 0.6157], ["O", 0.7221, 0.3558, 0.7368], ["Ba", 0.0131, 0.4578, 0.7044], ["O", 0.3542, 0.9626, 0.6549], ["O", 0.8244, 0.1866, 0.9637], ["O", 0.0203, 0.3343, 0.6524], ["Ga", 0.8153, 0.3512, 0.7672], ["O", 0.6432, 0.8989, 0.7719], ["O", 0.1085, 0.2761, 0.7021], ["Ba", 0.2299, 0.5671, 0.8968], ["O", 0.8605, 0.6539, 0.9629], ["O", 0.7067, 0.5605, 0.6959], ["O", 0.8232, 0.6457, 0.6033], ["O", 0.4299, 0.064, 0.7353], ["O", 0.4802, 0.391, 0.8035], ["Ga", 0.3926, 0.7149, 0.7895], ["Ba", 0.8236, 0.798, 0.9232], ["Ga", 0.5914, 0.0337, 0.7931], ["Ga", 0.1606, 0.4373, 0.8325], ["O", 0.0179, 0.1147, 0.8667], ["Ba", 0.4586, 0.3493, 0.8762], ["O", 0.1326, 0.2836, 0.9632], ["O", 0.3637, 0.6663, 0.6045], ["O", 0.8547, 0.9299, 0.8201], ["O", 0.6052, 0.327, 0.9613], ["O", 0.3355, 0.4678, 0.8458], ["Ga", 0.5927, 0.3213, 0.812], ["O", 0.0416, 0.7089, 0.7139], ["O", 0.2032, 0.8713, 0.6043], ["O", 0.2052, 0.0389, 0.7785], ["O", 0.5795, 0.2171, 0.6877], ["O", 0.5165, 0.5459, 0.963], ["Ga", 0.5466, 0.1, 0.6597], ["O", 0.2966, 0.6788, 0.756], ["O", 0.6637, 0.5845, 0.8422], ["O", 0.5672, 0.6788, 0.6537], ["O", 0.3592, 0.405, 0.6679], ["O", 0.2591, 0.0281, 0.8709], ["Ga", 0.6576, 0.1322, 0.8532], ["O", 0.9963, 0.4749, 0.6027], ["Ba", 0.1366, 0.2536, 0.7686], ["Ba", 0.3886, 0.8257, 0.7154], ["Ba", 0.3231, 0.1809, 0.6958], ["O", 0.6758, 0.8382, 0.9642], ["O", 0.4664, 0.9974, 0.9632], ["Ba", 0.2039, 0.8993, 0.8213], ["O", 0.9345, 0.6055, 0.6594], ["O", 0.7709, 0.4381, 0.795], ["Ga", 0.6187, 0.885, 0.8894], ["O", 0.3707, 0.3524, 0.924], ["Ga", 0.7652, 0.0387, 0.7488], ["O", 0.5276, 0.9847, 0.8744], ["Ga", 0.216, 0.2087, 0.939], ["Ga", 0.4093, 0.5814, 0.6786], ["Ga", 0.8716, 0.6348, 0.8001], ["Ba", 0.6636, 0.4552, 0.6401], ["Ga", 0.9964, 0.6272, 0.947], ["O", 0.824, 0.165, 0.602], ["O", 0.3522, 0.6943, 0.9624], ["Ba", 0.0137, 0.8644, 0.7488], ["O", 0.0936, 0.0602, 0.919], ["Ga", 0.5551, 0.4426, 0.9378], ["O", 0.8397, 0.2024, 0.8641], ["Ba", 0.8762, 0.0679, 0.6865], ["Ga", 0.3793, 0.1406, 0.7644], ["Ga", 0.321, 0.8339, 0.9473], ["Ga", 0.0881, 0.0082, 0.8828], ["Ga", 0.8072, 0.7798, 0.8495], ["O", 0.0172, 0.484, 0.9642], ["O", 0.1548, 0.7953, 0.9635], ["O", 0.4747, 0.1595, 0.9117], ["O", 0.0256, 0.3109, 0.9132], ["Ga", 0.9026, 0.6692, 0.6905], ["O", 0.0422, 0.2624, 0.8168], ["O", 0.9242, 0.0423, 0.7413], ["O", 0.6635, 0.028, 0.6526], ["O", 0.0204, 0.6085, 0.9129], ["Ga", 0.6791, 0.705, 0.6862], ["O", 0.4167, 0.8816, 0.8007], ["Ba", 0.1782, 0.6674, 0.6377], ["O", 0.9397, 0.8304, 0.878], ["O", 0.514, 0.7299, 0.9124], ["Ga", 0.3711, 0.0315, 0.619], ["O", 0.5293, 0.6753, 0.8005], ["O", 0.7739, 0.0045, 0.9092], ["O", 0.3144, 0.1582, 0.6019], ["O", 0.5323, 0.681, 0.707], ["O", 0.8674, 0.8282, 0.6835], ["O", 0.3141, 0.84, 0.9118], ["O", 0.516, 0.5145, 0.6033], ["O", 0.2235, 0.5539, 0.8012], ["Ga", 0.5166, 0.7069, 0.948], ["Ga", 0.6114, 0.1808, 0.7225], ["Ga", 0.9873, 0.3187, 0.6166], ["O", 0.1355, 0.144, 0.6519], ["Ga", 0.3825, 0.9987, 0.8918], ["O", 0.0411, 0.6878, 0.7823], ["O", 0.6665, 0.5197, 0.9098], ["O", 0.0053, 0.0223, 0.6006], ["O", 0.9342, 0.7228, 0.8316], ["O", 0.748, 0.1644, 0.7711], ["Ga", 0.7175, 0.8206, 0.7954], ["Ba", 0.972, 0.8363, 0.6331], ["Ba", 0.589, 0.5095, 0.7484], ["O", 0.6652, 0.8476, 0.6032], ["Ga", 0.523, 0.6705, 0.617], ["O", 0.7877, 0.7147, 0.7789], ["O", 0.2592, 0.6011, 0.6806], ["O", 0.7046, 0.0723, 0.8226], ["O", 0.9997, 0.4211, 0.7578], ["O", 0.1461, 0.3162, 0.6021], ["Ga", 0.9848, 0.311, 0.9482], ["O", 0.3097, 0.1444, 0.9634], ["O", 0.6734, 0.822, 0.8616], ["Ga", 0.1241, 0.5859, 0.774], ["O", 0.5024, 0.9888, 0.6003], ["Ga", 0.4968, 0.5362, 0.8254], ["Ga", 0.4731, 0.1539, 0.9474], ["Ga", 0.1658, 0.3163, 0.6674], ["O", 0.5384, 0.1997, 0.6305], ["O", 0.0962, 0.52, 0.8549], ["O", 0.6786, 0.0565, 0.718]]}, "definitions": "The barrier for holes is the channel's valence edge less the insulator's, and that for electrons is the insulator's conduction edge less the channel's. By our own rule, the glass's valence edge passes over one filled level for every 20 anions, which in oxides usually puts it 0.2 to 0.7 eV under the highest, and with nitrogen can put it further. Its conduction edge passes over up to as many empty levels that are spread over fewer than ten atoms.", "run_times": ["r²SCAN and HSE06 on the channel's crystal (4 atoms): 11 s on 16 vCPUs (Intel Xeon).", "melt, quench and vibrations of the glass with PET-MAD, 6 runs (113 atoms): 2,467 to 2,678 s each on 4 vCPUs (AMD EPYC).", "r²SCAN relaxation of the glass in the DFT code, 6 runs (113 atoms): 236 to 598 s each on 16 vCPUs (AMD EPYC, Intel Xeon).", "levels of the glass in the DFT code, once with HSE06 and twice with dielectric-dependent PBE0, 6 runs (113 atoms): 511 to 1,018 s each on 16 vCPUs (AMD EPYC, Intel Xeon).", "melt and quench of the insulator on the channel with PET-MAD, 10 runs (297 atoms): 653 to 1,509 s each on 16 vCPUs (AMD EPYC).", "r²SCAN relaxation of the stack in the DFT code, 10 runs (387 atoms): 439 to 1,197 s each on 16 vCPUs (Intel Xeon)."]}